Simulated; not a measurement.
{"formula": "FrPaAs2", "space_group": "R-3m", "property": "electric field gradients and quadrupole couplings", "method": {"name": "r²SCAN+rVV10", "program": "dft", "known_error": "In our tests on 74 crystals, 83 quadrupole couplings of various elements lay typically 10% from the measured ones, and within 25% four times in five, though small ones can be far off."}, "notes": ["The gradients are for atoms at rest. Vzz is the tensor's principal value of largest size. A coupling is the size of eQVzz/h, for the isotope's tabulated quadrupole moment Q (Stone, IAEA, INDC(NDS)-0833, 2021). The gradients are calculated with harder PAW data than usual, which can change the gradients at elements other than Pa by about a tenth.", "Spin–orbit coupling is left out, which can move the gradients at and beside Pa. In our tests it moved some heavy elements' by next to nothing, and Bi's in Bi₂Se₃ by over half.", "The remaining notes are on the crystal's structure and ground state.", "Nearly all the compounds of Fr from which the hull is built are copies of like elements' compounds, so a missing competing phase is likelier than usual.", "Few compounds of Pa have been made, so a missing competing phase is likelier than usual.", "The gap in r²SCAN+rVV10 is typically 20 to 30% too narrow, by our tests."], "structure": {"cell": {"a": 4.279, "c": 25.367}, "sites": [["Fr", "3a", 0, 0, 0], ["Pa", "3b", 0, 0, 0.5], ["As", "6c", 0, 0, 0.2228]], "relaxed_in": "r²SCAN+rVV10", "starting_structure": "a guess, made by putting other elements into another crystal's structure, with its cell estimated from like compounds, by learned potentials and a fit to DFT's volumes"}, "values": {"sites": {"Fr": {"Vzz_1e21_V_per_m2": -40.3, "asymmetry": 0.0}, "Pa": {"Vzz_1e21_V_per_m2": 24.0, "asymmetry": 0.0, "Vzz_axis": "along c"}, "As": {"Vzz_1e21_V_per_m2": 4.59, "asymmetry": 0.0, "isotope": "75As", "quadrupole_coupling_size_MHz": 34.5, "highest_NQR_line_MHz": 17.2}}}, "ground_state": {"method": "r²SCAN+rVV10", "program": "dft", "energy_above_hull_meV_per_atom": 0, "magnetic_order": "none"}, "run_times": {"this_property": ["r²SCAN+rVV10 single point with electric field gradients (4 atoms, 338 k-points, 800 eV cutoff): 2.3 min on 4 vCPUs (Intel Xeon)."]}}